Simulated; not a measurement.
{"formula": "Sc4SnC2S", "space_group": "P-6m2", "property": "Mössbauer parameters", "of": {"nucleus": "119Sn"}, "method": {"name": "r²SCAN", "program": "dft", "known_error": "In our tests its isomer shifts missed 27 measured ones by 0.12 mm/s on average, and its splittings were typically a quarter off, and too large for tin(II)."}, "notes": ["The parameters are for atoms at rest. Velocities are for the γ ray of 23.87 keV. The splitting has the sign of eQVzz, for the excited level's tabulated quadrupole moment Q of −132 mb (Stone, IAEA, INDC(NDS)-0833, 2021).", "The isomer shift is against CaSnO₃ or SnO₂, from the density at the nucleus by a straight line that is fitted to the measured shifts of 27 sites. How well it ranks similar crystals hasn't been tested.", "Spin–orbit coupling is left out, which can move the gradients at and beside Sn. In our tests it moved some heavy elements' by next to nothing, and Bi's in Bi₂Se₃ by over half."], "values": {"sites": {"Sn": {"isomer_shift_mm_per_s": 2.24, "quadrupole_splitting_mm_per_s": 3.16, "Vzz_1e21_V_per_m2": -38.2, "asymmetry": 0, "Vzz_axis": "along c"}}}, "structure": {"cell": {"a": 3.413, "c": 13.357}, "sites": [["Sc", "2g", 0, 0, 0.3682], ["Sc", "2h", "1/3", "2/3", 0.1864], ["Sn", "1a", 0, 0, 0], ["C", "2i", "2/3", "1/3", 0.275], ["S", "1d", "1/3", "2/3", 0.5]], "relaxed_in": "r²SCAN", "starting_structure": "a calculated one from the Open Quantum Materials Database"}, "ground_state": {"method": "r²SCAN", "program": "dft", "energy_above_hull_meV_per_atom": 5, "magnetic_order": "none"}, "notes_on_the_results": {"notes": ["By Löwdin's projections, Sn's valence shell holds 1.56 s and 2.97 p electrons, of which the p orbital along the axis of Vzz holds 1.34 electrons, and the two across it 0.81 each on average. These counts move charge from anions to cations, so they compare only between sites with like neighbours, and to about 0.03 electron. In our tests such counts followed large changes of a gradient, but not always those of about 10%. In a few test crystals an s electron was worth about +3.6 mm/s of shift, and a p electron −0.4."]}, "run_times": {"this_property": ["r²SCAN single point with electric field gradients (8 atoms, 3,456 k-points): 14 s on 16 vCPUs (AMD EPYC).", "r²SCAN single point with electric field gradients (8 atoms, 1,805 k-points): 22 s on 4 vCPUs (AMD EPYC).", "r²SCAN single point (8 atoms, 900 k-points): 25 s on 4 vCPUs (AMD EPYC).", "Together these used 6.9 vCPU-minutes."]}}